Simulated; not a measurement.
{"material": "amorphous Zr₀.₆Sc₀.₄O₁.₈ on 4H-SiC", "family": "amorphous insulators on GaN and silicon carbide", "design": {"channel": "4H-SiC", "host": "Zr", "guest": "Sc", "share": 0.4, "nitrogen": 0}, "what": "one cell of amorphous Zr₀.₆Sc₀.₄O₁.₈", "formula": "Sc14Zr21O63", "method": "Quenched from the melt with the learned potential PET-MAD, which also gave the vibrations, and relaxed with its cell in r²SCAN (our DFT code). The gap with vibrations is from one snapshot, so its difference from the gap at rest is noisy. A gap is at Γ. It passes over one filled level for every 20 anions, and up to as many empty ones that are spread over fewer than ten atoms. The optical permittivity is from r²SCAN in VASP.", "check_against_measurements": {"summary": "Barriers for holes were compared with 18 photoemission values from three groups, mostly of simple oxides on GaN. A change of insulator within one group's values was 0.63 eV off, against 1.03 eV for predicting no change, but among the metal oxides alone it was hardly better than predicting no change. Barriers for electrons failed the same check (1.6 eV off, no better than no change), and oxynitrides, the interface's own dipole and the other properties are unchecked.", "properties": {"barrier for holes": {"bar": "missed, with an error in a change of 0.63 eV, where 0.5 was allowed and predicting no change gives 1.03", "least_change_taken_as_resolved": "0.65 eV"}}, "failed": {"barrier for electrons": "an error in a change of 1.63 eV, against a bar of 0.50 and 1.60 for predicting no change"}}, "known_limit": "Against 12 measured cases on GaN and SiC, ten of this method's conduction edges were within about 0.8 eV, as often high as low. MgO's was about 3 eV too low, and that of an oxide of Al and Ti 1.5 eV too high. So a change in the barrier for electrons between insulators was no better than predicting none.", "caveats": ["By our own rule, a cell is partly crystallised if its cations' strongest Bragg peak is over half a perfect crystal's. Glassy ones have 0.15 to 0.4 of it, and some lie between.", "The hybrid's gaps of these glasses can miss those of real films by about 2 eV either way. Silica's is 9.9 eV against a measured 8.9 (Afanas'ev and Stesmans, 2000), and MgO's barriers on GaN are 2.3 eV for holes and 0.1 for electrons, against a measured 1.2 and 2.8 (Supardan and colleagues, 2019)."], "quench_ps": 13.8, "partly_crystallised": false, "density_g_cm3": 4.5, "optical_permittivity_zz": 4.209, "gap_ev": {"r2scan": 4.044, "hse06": 5.158, "dielectric_dependent_pbe0": 5.807, "dielectric_dependent_pbe0_with_vibrations": 5.723}, "cations": {"Sc": {"anions_around": 5.857, "median_bond_angstrom": 2.106}, "Zr": {"anions_around": 6.381, "median_bond_angstrom": 2.122}}, "largest_force_left_ev_angstrom": 0.04, "structure_from_learned_potential": {"lattice_angstrom": [[11.005, 0.0, 0.0], [0.0, 11.005, 0.0], [0.0, 0.0, 11.005]], "sites_fractional": [["Sc", 0.644, 0.1555, 0.653], ["Sc", 0.4978, 0.8899, 0.5243], ["Sc", 0.3734, 0.9259, 0.932], ["Zr", 0.8259, 0.6008, 0.9189], ["Zr", 0.4994, 0.6676, 0.0026], ["O", 0.8595, 0.5923, 0.3325], ["O", 0.4601, 0.4129, 0.3615], ["Sc", 0.3012, 0.6458, 0.1981], ["O", 0.6738, 0.6398, 0.0166], ["O", 0.3117, 0.9317, 0.5458], ["O", 0.7794, 0.7478, 0.8054], ["O", 0.0074, 0.1231, 0.0555], ["O", 0.8178, 0.7933, 0.1973], ["Sc", 0.0705, 0.5053, 0.7439], ["O", 0.538, 0.2153, 0.2602], ["O", 0.0681, 0.7029, 0.3638], ["O", 0.3802, 0.0602, 0.3558], ["O", 0.1603, 0.1159, 0.2488], ["Zr", 0.1974, 0.9413, 0.2038], ["O", 0.8482, 0.9705, 0.7412], ["Zr", 0.5216, 0.4151, 0.7147], ["O", 0.1779, 0.1087, 0.6305], ["Sc", 0.3238, 0.6411, 0.7175], ["O", 0.0569, 0.4383, 0.4237], ["Zr", 0.9376, 0.3055, 0.5118], ["O", 0.4584, 0.567, 0.8384], ["Zr", 0.9726, 0.5973, 0.4765], ["Zr", 0.6808, 0.9131, 0.8421], ["O", 0.1353, 0.9315, 0.3813], ["O", 0.5357, 0.8392, 0.9325], ["O", 0.1454, 0.3631, 0.6552], ["O", 0.919, 0.4647, 0.6221], ["O", 0.403, 0.5149, 0.0946], ["O", 0.296, 0.8055, 0.2889], ["O", 0.5638, 0.0564, 0.5252], ["Zr", 0.4734, 0.5758, 0.4504], ["Zr", 0.696, 0.6753, 0.6467], ["O", 0.2902, 0.5829, 0.3801], ["O", 0.3752, 0.4933, 0.5985], ["O", 0.6083, 0.0718, 0.814], ["Zr", 0.9512, 0.8201, 0.7196], ["O", 0.4994, 0.6992, 0.1907], ["O", 0.5996, 0.5342, 0.5829], ["O", 0.6215, 0.0718, 0.0756], ["Zr", 0.2107, 0.0871, 0.4515], ["Sc", 0.3444, 0.4142, 0.9429], ["Zr", 0.4945, 0.0405, 0.2089], ["Zr", 0.0141, 0.2978, 0.9787], ["O", 0.1889, 0.3242, 0.9443], ["O", 0.9416, 0.4423, 0.875], ["Sc", 0.8141, 0.3515, 0.7686], ["O", 0.0413, 0.1867, 0.8212], ["O", 0.3755, 0.33, 0.7846], ["O", 0.8314, 0.2223, 0.9126], ["O", 0.5415, 0.2887, 0.5825], ["O", 0.7233, 0.5237, 0.7819], ["Zr", 0.5319, 0.3857, 0.1825], ["Zr", 0.1536, 0.7248, 0.9542], ["O", 0.4819, 0.3069, 0.0189], ["O", 0.648, 0.5226, 0.2591], ["O", 0.3001, 0.0538, 0.8325], ["O", 0.3858, 0.7209, 0.5508], ["O", 0.9954, 0.6746, 0.8418], ["O", 0.8128, 0.2342, 0.6266], ["Sc", 0.4673, 0.223, 0.4298], ["Zr", 0.2167, 0.7753, 0.4609], ["Zr", 0.9469, 0.0491, 0.8967], ["O", 0.2889, 0.2632, 0.459], ["O", 0.8078, 0.9452, 0.9746], ["O", 0.8496, 0.3167, 0.3557], ["O", 0.3217, 0.7581, 0.0311], ["O", 0.1449, 0.6047, 0.5939], ["O", 0.0782, 0.8438, 0.103], ["O", 0.0915, 0.8376, 0.6072], ["O", 0.9717, 0.3401, 0.1531], ["O", 0.2864, 0.8006, 0.8071], ["O", 0.8608, 0.7148, 0.5795], ["Zr", 0.8211, 0.4418, 0.2165], ["Sc", 0.2128, 0.9481, 0.7072], ["Sc", 0.9793, 0.6996, 0.198], ["Zr", 0.2271, 0.4292, 0.4991], ["O", 0.86, 0.0629, 0.2562], ["O", 0.3504, 0.9954, 0.1013], ["O", 0.0652, 0.9085, 0.8468], ["O", 0.8917, 0.5695, 0.092], ["O", 0.6396, 0.3024, 0.7971], ["O", 0.7023, 0.3503, 0.1066], ["Sc", 0.7615, 0.9647, 0.154], ["Sc", 0.2205, 0.2194, 0.7721], ["O", 0.6113, 0.9092, 0.2591], ["Sc", 0.6436, 0.2174, 0.9676], ["O", 0.2126, 0.5678, 0.8507], ["Zr", 0.666, 0.7135, 0.2647], ["Zr", 0.9868, 0.1792, 0.2513], ["O", 0.1397, 0.6205, 0.1055], ["O", 0.6061, 0.7244, 0.4419], ["O", 0.0381, 0.1773, 0.438], ["O", 0.5995, 0.8289, 0.6734]]}, "structure_after_r2scan": {"lattice_angstrom": [[10.983, 0.213, -0.045], [0.213, 11.128, 0.074], [-0.045, 0.074, 10.732]], "sites_fractional": [["Sc", 0.6657, 0.1578, 0.6552], ["Sc", 0.4922, 0.9025, 0.5112], ["Sc", 0.369, 0.9172, 0.9302], ["Zr", 0.8282, 0.605, 0.9213], ["Zr", 0.4994, 0.6629, 0.0051], ["O", 0.8524, 0.5936, 0.3351], ["O", 0.4392, 0.4135, 0.3636], ["Sc", 0.2972, 0.6478, 0.194], ["O", 0.6759, 0.6451, 0.0322], ["O", 0.3044, 0.9281, 0.5466], ["O", 0.7763, 0.7543, 0.8064], ["O", 0.011, 0.1099, 0.0639], ["O", 0.8186, 0.7931, 0.1966], ["Sc", 0.078, 0.5007, 0.7465], ["O", 0.5269, 0.2115, 0.2611], ["O", 0.0623, 0.7049, 0.362], ["O", 0.3974, 0.0439, 0.3699], ["O", 0.1664, 0.1219, 0.2494], ["Zr", 0.1826, 0.9471, 0.1933], ["O", 0.8398, 0.9768, 0.7363], ["Zr", 0.5209, 0.4142, 0.7099], ["O", 0.174, 0.1094, 0.6279], ["Sc", 0.3228, 0.6417, 0.7091], ["O", 0.0663, 0.4414, 0.4185], ["Zr", 0.966, 0.3072, 0.5274], ["O", 0.4612, 0.5655, 0.838], ["Zr", 0.9738, 0.5967, 0.4782], ["Zr", 0.6747, 0.917, 0.8435], ["O", 0.128, 0.9367, 0.3748], ["O", 0.5348, 0.8371, 0.9351], ["O", 0.1415, 0.3572, 0.6442], ["O", 0.9238, 0.4719, 0.6251], ["O", 0.4026, 0.5157, 0.0929], ["O", 0.2843, 0.809, 0.2791], ["O", 0.5707, 0.0602, 0.535], ["Zr", 0.479, 0.5798, 0.4382], ["Zr", 0.6888, 0.6827, 0.6413], ["O", 0.2872, 0.5895, 0.3762], ["O", 0.3759, 0.4948, 0.5945], ["O", 0.6126, 0.0818, 0.8169], ["Zr", 0.9424, 0.8227, 0.714], ["O", 0.4944, 0.6902, 0.203], ["O", 0.597, 0.5391, 0.5831], ["O", 0.6203, 0.0719, 0.077], ["Zr", 0.2164, 0.084, 0.4474], ["Sc", 0.3418, 0.4175, 0.9392], ["Zr", 0.4895, 0.0382, 0.2036], ["Zr", 0.0184, 0.2891, 0.9791], ["O", 0.1887, 0.3276, 0.9377], ["O", 0.9464, 0.4404, 0.8793], ["Sc", 0.8168, 0.362, 0.7705], ["O", 0.0493, 0.177, 0.8263], ["O", 0.3768, 0.3295, 0.7795], ["O", 0.8373, 0.2221, 0.9161], ["O", 0.5601, 0.292, 0.5774], ["O", 0.7275, 0.5322, 0.7855], ["Zr", 0.5266, 0.3839, 0.1895], ["Zr", 0.15, 0.7281, 0.9451], ["O", 0.4816, 0.3081, 0.0206], ["O", 0.6396, 0.5158, 0.28], ["O", 0.298, 0.0486, 0.8293], ["O", 0.3889, 0.7213, 0.54], ["O", 0.9943, 0.6734, 0.839], ["O", 0.8311, 0.2423, 0.6326], ["Sc", 0.4745, 0.2105, 0.4391], ["Zr", 0.2112, 0.7767, 0.4547], ["Zr", 0.9411, 0.0486, 0.8992], ["O", 0.2954, 0.2538, 0.4638], ["O", 0.8067, 0.9463, 0.9767], ["O", 0.8634, 0.3205, 0.3673], ["O", 0.3217, 0.7545, 0.0266], ["O", 0.1484, 0.6039, 0.5943], ["O", 0.0708, 0.8416, 0.0936], ["O", 0.0841, 0.8379, 0.602], ["O", 0.9665, 0.3326, 0.1532], ["O", 0.2805, 0.7985, 0.8011], ["O", 0.8573, 0.7161, 0.5776], ["Zr", 0.8198, 0.4391, 0.2257], ["Sc", 0.2002, 0.9485, 0.7064], ["Sc", 0.98, 0.6971, 0.1934], ["Zr", 0.2426, 0.4291, 0.4831], ["O", 0.8514, 0.0661, 0.2661], ["O", 0.3438, 0.9923, 0.0998], ["O", 0.059, 0.9052, 0.8437], ["O", 0.8925, 0.5639, 0.0967], ["O", 0.6466, 0.3091, 0.8001], ["O", 0.6994, 0.3491, 0.1167], ["Sc", 0.7608, 0.9644, 0.1608], ["Sc", 0.2252, 0.2159, 0.769], ["O", 0.6072, 0.9037, 0.2573], ["Sc", 0.645, 0.2213, 0.9712], ["O", 0.218, 0.567, 0.8483], ["Zr", 0.6709, 0.7093, 0.2625], ["Zr", 0.9799, 0.1762, 0.2589], ["O", 0.1382, 0.6213, 0.0994], ["O", 0.6138, 0.7264, 0.4438], ["O", 0.0411, 0.1694, 0.4405], ["O", 0.5934, 0.8377, 0.6714]]}, "run_times": ["r²SCAN and HSE06 on the channel's crystal in our DFT code (8 atoms): 8 s on 16 vCPUs (Intel Xeon).", "melt, quench and vibrations of the glass with PET-MAD, 6 runs (98 atoms): 1,811 to 2,428 s each on 4 vCPUs (AMD EPYC).", "r²SCAN relaxation of the glass in our DFT code, 6 runs (98 atoms): 125 to 551 s each on 16 vCPUs (AMD EPYC, Intel Xeon).", "levels of the glass in our DFT code, once with HSE06 and twice with dielectric-dependent PBE0, 6 runs (98 atoms): 196 to 336 s each on 16 vCPUs (AMD EPYC, Intel Xeon).", "melt and quench of the insulator on the channel with PET-MAD, 10 runs (278 atoms): 1,213 to 1,682 s each on 16 vCPUs (AMD EPYC).", "r²SCAN relaxation of the stack in our DFT code, 10 runs (374 atoms): 257 to 513 s each on 16 vCPUs (Intel Xeon)."]}